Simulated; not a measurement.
{"formula": "NbF5", "space_group": "C2/m", "property": "relaxed structure and ground state", "method": {"name": "revPBE+D3", "program": "dft", "in_general": "The crystal is relaxed with density functional theory in a plane-wave PAW code, using revPBE+D3, with spin. That is revPBE, a GGA functional, with the D3(BJ) correction for dispersion forces. DFT starts from a learned potential's guess (PET-MAD or PET-OMat) where that lies near the starting structure, and from the starting structure too where the guess goes far. A few collinear magnetic orders are tried wherever a moment survives, and the relaxation keeps the starting symmetry unless such an order lowers it. All this is at 0 K, for perfectly ordered crystals, without zero-point energy, spin–orbit coupling or a Hubbard U."}, "structure": {"cell": {"a": 9.846, "b": 14.757, "c": 5.28, "beta": 95.47}, "sites": [["Nb", "4g", 0, 0.201, 0], ["Nb", "4i", 0.2579, 0, 0.746], ["F", "4i", 0.1342, 0, 0.4561], ["F", "4i", 0.3327, 0, 0.0874], ["F", "8j", 0.1051, 0.1829, 0.3107], ["F", "8j", 0.1165, 0.2839, 0.8725], ["F", "8j", 0.121, 0.0951, 0.878], ["F", "8j", 0.1354, 0.4058, 0.3522]], "relaxed_in": "revPBE+D3", "starting_structure": "a calculated one from the Materials Project", "before_relaxation": {"space_group": "C2/m", "cell": {"a": 9.51, "b": 14.378, "c": 4.941, "beta": 98.57}, "sites": [["Nb", "4g", 0, 0.2051, 0], ["Nb", "4i", 0.2626, 0, 0.7419], ["F", "4i", 0.1276, 0, 0.4227], ["F", "4i", 0.3468, 0, 0.1153], ["F", "8j", 0.1129, 0.1861, 0.3434], ["F", "8j", 0.122, 0.2904, 0.873], ["F", "8j", 0.1235, 0.0963, 0.8799], ["F", "8j", 0.1273, 0.4021, 0.3538]]}}, "values": {"volume_Å3_per_atom": 15.91, "density_g_per_cm3": 3.27, "formation_energy_eV_per_atom": -2.946, "band_gap_eV": 4.91, "least_direct_gap_eV": 4.93, "magnetic_order": "none"}, "notes_on_the_results": {"notes": ["Relaxed NbF₅: space group C2/m, 24 atoms in the primitive cell, 15.91 Å³ per atom, 3.27 g/cm³", "Neighbours: Nb1 and Nb2 have 6 F (4 at 1.85 to 1.88 and 2 at 2.10 to 2.11 Å) [NbF₆ octahedron, uneven bonds, angles 83 to 98°]. F1, F2, F3, F4 and F6 have 1 Nb at 1.85 to 1.88 Å. F5 has 2 Nb at 2.10 and 2.11 Å (174° apart).", "The strongest bonds, judged by their lengths, form separate Nb₄F₂₀ groups, and the shortest contact between those is F–F at 2.73 Å.", "Formation energy: −2.946 eV per atom, from bcc Nb (space group Im-3m) and F₂ molecules.", "Magnetism: no moments survive from a start with parallel spins.", "Band gap (revPBE+D3): 4.91 eV, indirect, from Γ to the zone-boundary point k = (0, 1, 0). The least direct gap is 4.93 eV, at the zone-boundary point k = (0, 1, 0). Here k is in the reciprocal axes of the conventional cell."]}, "run_times": {"this_calculation": ["revPBE+D3 single point (24 atoms, 36 k-points, spin-polarised): 18 s on 4 vCPUs (AMD EPYC).", "revPBE+D3 relaxation, 3 runs (24 atoms): from 6 s (30 k-points, 2 steps) to 19 s (36 k-points, 9 steps) on 16 vCPUs, summing to 37 s.", "revPBE+D3 single point with band energies, 2 runs (24 atoms, 30 k-points): 9 s (bands at 64 k-points) and 9 s (bands at 39 k-points) on 16 vCPUs (Intel Xeon).", "revPBE+D3 single point with band energies (24 atoms, 30 k-points, bands at 10 k-points): 16 s on 4 vCPUs (AMD EPYC).", "s-dftd3, D3 dispersion energies at several volumes (24 atoms): 1 s on 4 vCPUs (AMD EPYC).", "Together these used 17 vCPU-minutes."]}}